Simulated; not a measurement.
{"formula": "Y3AuS6", "space_group": "P-1", "property": "refractive index and optical absorption", "method": {"name": "r²SCAN by independent particles, moved to HSE06's gap, without excitons, local fields, phonons or spin–orbit coupling", "program": "dft", "known_error": "In our tests on 54 crystals with direct gaps over 1.2 eV, it missed the refractive index measured below the gap by 3% on average, while Abbe numbers were about a quarter too high, and absorption near the edge was often only half the measured."}, "notes": ["If p, d or f levels of Au form a band edge, spin–orbit coupling mixes them, which can brighten a weak or forbidden transition, though not one that parity forbids, and can shrink the spread between polarisations.", "The onsets share the error of HSE06's gap. In our tests on 150 semiconductors to which it gave 1 to 4 eV, HSE06 missed the measured gap by 0.3 eV on average, and was up to about 1 eV too narrow in ionic ones.", "Coordinates of k are in the reciprocal axes of the conventional cell."], "values": {"refractive_index_at_long_wavelengths": 2.74, "electronic_permittivity": 7.53, "refractive_index_at_589_nm": 3.36, "refractive_index_at_589_nm_by_polarisation": {"at 34° from a": 2.55, "at 45° from b": 3.6, "another way at 45° from b": 3.81}, "birefringence_at_long_wavelengths": 0.595, "birefringence_at_589_nm": 1.261, "abbe_number": null, "onset_of_direct_absorption_at_1_per_μm_eV": 1.64, "onset_above_band_gap_eV": 0.19, "onset_of_direct_absorption_at_10_per_μm_eV": 2.16, "direct_absorption_at_589_nm_per_μm": 6.9, "efficiency_of_an_ideal_solar_cell_0.5_μm_thick_by_direct_absorption_percent": 25.0}, "structure": {"cell": {"a": 4.182, "b": 6.691, "c": 8.486, "alpha": 88.7, "beta": 77.9, "gamma": 84.34}, "sites": [["Y", "1a", 0, 0, 0], ["Y", "2i", 0.3682, 0.5468, 0.2701], ["Au", "1b", 0, 0, 0.5], ["S", "2i", 0.1565, 0.6773, 0.5981], ["S", "2i", 0.172, 0.1694, 0.7052], ["S", "2i", 0.4436, 0.2635, 0.0324]], "relaxed_in": "r²SCAN", "starting_structure": "a calculated one from the Open Quantum Materials Database"}, "ground_state": {"method": "r²SCAN", "program": "dft", "energy_above_hull_meV_per_atom": 66, "magnetic_order": "none"}, "notes_on_the_results": {"notes": ["Every transition is moved up by 0.59 eV, which makes the least direct gap 1.62 eV, as in HSE06. The band gap in HSE06 is 1.46 eV, and without phonons nothing is absorbed between the two.", "The transition across r²SCAN's least direct gap, at the zone-boundary point k = (0, 0.5, 0), is forbidden or nearly so: its Kane energy 2|p|²/m is under 0.01 eV. The first transition at that point whose mean Kane energy is 1 eV or more lies 0.32 eV higher.", "Some polarisation reaches 1 per μm at 1.62 eV, and at 2.20 eV all of them do, a spread of 0.58 eV. The first polarisation lies at 33° from c and the last at 34° from a, 87° apart.", "Up to 9 eV, the mean ε₂, smoothed by 0.1 eV, has peaks of 5.5 at 3.0 eV and 8.8 at 6.8 eV.", "Light of 589 nm lies above the direct gap, so the index there is the real part of a complex one, which we haven't tested and which can change fast with the wavelength. The mean index doesn't rise from 656 nm to 486, where it is 3.19 and 3.15, so it has no Abbe number.", "Sunlight (AM1.5G) offers 30.6 mA/cm² above the band gap of 1.46 eV, of which a film 500 nm thick on a mirror, with no reflection at its front, absorbs 23.6 by direct transitions. With only the radiative loss of a perfect absorber with that gap, a film's efficiency would be 25.0%.", "The remaining notes are on the crystal's structure and ground state.", "At its size, the gap in r²SCAN is typically 20 to 40% too narrow, by our tests, and can be under half the real one."]}, "run_times": {"this_property": ["HSE06 single point with band energies (10 atoms, 72 k-points, bands at 4 k-points): 22 s on 16 vCPUs (AMD EPYC).", "r²SCAN single point with independent-particle optics (10 atoms, 144 k-points, 103 bands, k·p interpolation between the k-points): 31 s on 16 vCPUs (AMD EPYC).", "r²SCAN single point with independent-particle optics (10 atoms, 144 k-points, 1 k-point for the optics, 31 empty bands): 11 s on 16 vCPUs (AMD EPYC).", "Together these used 17 vCPU-minutes."]}}